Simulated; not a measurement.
{"formula": "Tl3Au2Br7", "space_group": "I4/mmm", "property": "plasma frequency and Fermi velocity", "method": {"name": "r²SCAN+rVV10", "program": "The DFT code and BoltzTraP2 26.3.1", "known_error": "In our tests on 28 metals, its plasma frequencies missed the measured ones by 13% in the median and were mostly too high, most of all in the magnets Fe and FeSn, at 1.7 and 2.6 times the measured."}, "notes": ["BoltzTraP2 interpolated the bands from 157 irreducible k-points. The sums over the Fermi surface are at 300 K, without spin–orbit coupling. The plasma frequency is Drude's, unscreened. All electrons are taken to have one mean free path λ, which isn't calculated. Correlations that make electrons heavier are left out."], "caution": "Some of these results are doubtful; see the notes after them.", "structure": {"cell": {"a": 5.308, "c": 26.249}, "sites": [["Tl", "2a", 0, 0, 0], ["Tl", "4e", 0, 0, 0.1783], ["Au", "4e", 0, 0, 0.3998], ["Br", "2b", 0, 0, 0.5], ["Br", "4e", 0, 0, 0.299], ["Br", "8g", 0, 0.5, 0.0949]], "relaxed_in": "r²SCAN+rVV10", "starting_structure": "a calculated one from the Alexandria database"}, "values": {"plasma_frequency_eV": 2.88, "rms_fermi_velocity_1e5_m_per_s": 8.94, "resistivity_times_mean_free_path_1e-16_ohm_m2": 53.2, "lowest_plasma_frequency_eV": 0.17, "highest_plasma_frequency_eV": 3.53, "resistivity_times_mean_free_path_along_best_axis_1e-16_ohm_m2": 35.5, "resistivity_times_mean_free_path_along_worst_axis_1e-16_ohm_m2": null}, "ground_state": {"method": "r²SCAN+rVV10", "program": "dft", "energy_above_hull_meV_per_atom": 44, "magnetic_order": "none"}, "notes_on_the_results": {"notes": ["The plasma frequency is 3.53 eV in the ab plane and 0.17 along c, with a root mean square of 2.88. On their own k-mesh, these sums have 0.12 states per eV and atom at the Fermi level.", "The resistivity times λ is 35.5 × 10⁻¹⁶ Ω m² in the ab plane and 14000 along c, with a harmonic mean of 53.2. A product of over 999 isn't given as a value, since it is only rough, and the k-mesh's noise can make it far too low.", "A plasma frequency under 0.2 eV may be mostly the k-mesh's noise.", "The remaining notes are on the crystal's structure and ground state.", "In our runs, under 1% of the halogen-rich crystals that began from a measured structure were metals without moments. So the real crystal may distort, split its valences or take moments, and have a gap, though HSE06 seldom opened one in such a metal's own structure."]}, "run_times": {"this_property": ["r²SCAN+rVV10 single point with band energies, 5 runs (12 atoms, 128 k-points): from 9 s (bands at 30 k-points) to 61 s (bands at 320 k-points) on 16 vCPUs (Intel Xeon), summing to 2.7 min.", "BoltzTraP2, band interpolation and Boltzmann transport, 3 runs (12 atoms, 3 bands): from 2 s (30 irreducible k-points) to 2 s (157 irreducible k-points) on 4 vCPUs (AMD EPYC), summing to 6 s.", "Together these used 44 vCPU-minutes."]}}